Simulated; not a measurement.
{"formula": "Nb4WSi3", "space_group": "I4/mcm", "property": "plasma frequency and Fermi velocity", "method": {"name": "r²SCAN", "program": "The DFT code and BoltzTraP2 26.3.1", "known_error": "In our tests on 28 metals, its plasma frequencies missed the measured ones by 13% in the median and were mostly too high, most of all in the magnets Fe and FeSn, at 1.7 and 2.6 times the measured."}, "notes": ["BoltzTraP2 interpolated the bands from 560 irreducible k-points. The sums over the Fermi surface are at 300 K, without spin–orbit coupling. The plasma frequency is Drude's, unscreened. All electrons are taken to have one mean free path λ, which isn't calculated. Correlations that make electrons heavier are left out."], "values": {"plasma_frequency_eV": 2.98, "rms_fermi_velocity_1e5_m_per_s": 2.89, "resistivity_times_mean_free_path_1e-16_ohm_m2": 17.8, "lowest_plasma_frequency_eV": 2.74, "highest_plasma_frequency_eV": 3.4, "resistivity_times_mean_free_path_along_best_axis_1e-16_ohm_m2": 13.6, "resistivity_times_mean_free_path_along_worst_axis_1e-16_ohm_m2": 21.0}, "structure": {"cell": {"a": 9.948, "c": 5.053}, "sites": [["Nb", "16k", 0.0779, 0.2206, 0], ["W", "4b", 0, 0.5, 0.25], ["Si", "4a", 0, 0, 0.25], ["Si", "8h", 0.1617, 0.6617, 0]], "relaxed_in": "r²SCAN", "starting_structure": "a calculated one, made by putting other elements into a structure from the Materials Project or the Crystallography Open Database and relaxing it with the learned potential PET-OMat"}, "ground_state": {"method": "r²SCAN", "program": "dft", "energy_above_hull_meV_per_atom": 0, "magnetic_order": "none"}, "notes_on_the_results": {"notes": ["The plasma frequency is 2.74 eV in the ab plane and 3.40 along c, with a root mean square of 2.98. On their own k-mesh, these sums have 0.64 states per eV and atom at the Fermi level.", "The resistivity times λ is 21.0 × 10⁻¹⁶ Ω m² in the ab plane and 13.6 along c, with a harmonic mean of 17.8."]}, "run_times": {"this_property": ["r²SCAN single point with band energies, 7 runs (16 atoms, 180 k-points): from 7 s (bands at 42 k-points) to 35 s (bands at 320 k-points) on 16 vCPUs (AMD EPYC), summing to 2.5 min.", "BoltzTraP2, band interpolation and Boltzmann transport, 4 runs (16 atoms): from 2 s (7 bands, 42 irreducible k-points) to 4 s (8 bands, 560 irreducible k-points) on 4 vCPUs (Intel Xeon), summing to 11 s.", "Together these used 40 vCPU-minutes."]}}